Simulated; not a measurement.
{"formula": "LaAg", "space_group": "Pm-3m", "property": "relaxed structure and ground state", "method": {"name": "AM05", "program": "VASP 6.6.1", "in_general": "The crystal is relaxed with density functional theory in VASP, a plane-wave PAW code, using AM05, a GGA functional, with spin. DFT starts from a learned potential's guess (PET-MAD or PET-OMat) where that lies near the starting structure, and from the starting structure too where the guess goes far. A few collinear magnetic orders are tried wherever a moment survives, and the relaxation keeps the starting symmetry unless such an order lowers it. All this is at 0 K, for perfectly ordered crystals, without zero-point energy, spin–orbit coupling, a Hubbard U or long-range dispersion forces. VASP gives the energies, forces and stresses, and our own optimiser moves the atoms and the cell, with the stress corrected for the finite cutoff."}, "structure": {"cell": {"a": 3.762}, "sites": [["La", "1a", 0, 0, 0], ["Ag", "1b", 0.5, 0.5, 0.5]], "relaxed_in": "AM05", "starting_structure": "a calculated one from the Materials Project", "before_relaxation": {"space_group": "Pm-3m", "cell": {"a": 3.811}, "sites": [["La", "1a", 0, 0, 0], ["Ag", "1b", 0.5, 0.5, 0.5]]}}, "values": {"volume_Å3_per_atom": 26.62, "density_g_per_cm3": 7.7, "formation_energy_eV_per_atom": -0.216, "band_gap_eV": 0.0, "magnetic_order": "none"}, "notes_on_the_results": {"notes": ["Relaxed LaAg: space group Pm-3m, 2 atoms in the primitive cell, 26.62 Å³ per atom, 7.70 g/cm³", "Neighbours: La has 8 Ag at 3.26 Å and 6 La at 3.76 Å. Ag has 8 La at 3.26 Å and 6 Ag at 3.76 Å.", "Formation energy: −0.216 eV per atom, from double hcp La (space group P6_3/mmc) and fcc Ag (space group Fm-3m).", "Magnetism: no moments. No lower state came from starting with parallel spins.", "Band gap (AM05): none, so it is a metal. The density of states at the Fermi level, averaged over about 0.1 eV, is 1.02 per eV per atom."]}, "run_times": {"this_calculation": ["The learned potential PET-MAD, first guess at the structure, which DFT may not use (2 atoms): 10 s on 4 vCPUs (AMD EPYC).", "VASP, AM05 single point, 3 runs (2 atoms, light settings): from 13 s (686 k-points) to 33 s (686 k-points, spin-polarised) on 16 vCPUs, summing to 69 s.", "The learned potential PET-OMat, finite-difference Hessian to precondition DFT's relaxation, 2 runs (2 atoms): 8 to 10 s each on 4 vCPUs.", "VASP, AM05 relaxation, 2 runs (2 atoms, 3 steps): 41 s (2,048 k-points) and 42 s (864 k-points) on 16 vCPUs (AMD EPYC).", "VASP, AM05 single point with band energies (2 atoms, 864 k-points, bands at 85 k-points): 22 s on 16 vCPUs (AMD EPYC).", "Together these used 48 vCPU-minutes."]}}